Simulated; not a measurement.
{"formula": "ZnTiMo(PO4)3", "space_group": "R3c", "property": "altermagnetism and spin splitting", "method": {"name": "r²SCAN+U (U = 1.4 eV on Ti and 2.7 eV on Mo)", "program": "dft", "known_error": "Its classing of a given order agreed with a second analysis for all 137 antiferromagnets in our tests, and r²SCAN overstated the largest splitting by 40% in the one metal that we set against photoemission (Yang et al., arXiv:2405.12575)."}, "notes": ["These values belong to the calculated collinear order, which may well not be the real one, and another order would have others.", "In the calculated order, spins are opposed in all of the Mo–Mo pairs at 6.08 Å and in none at 8.54 Å. The real crystal's pattern can be another.", "The remaining notes are on the crystal's structure and ground state.", "The gap in r²SCAN+U may be too narrow, but a U on Mo or W can also open a gap in a crystal that is really a metal.", "r²SCAN+U can choose the wrong magnetic order, or give one to a crystal that really has none."], "caution": "The crystal's structure or ground state is in some doubt; see the notes after the results.", "structure": {"cell": {"a": 8.67, "c": 20.753}, "sites": [["Zn", "6a", 0, 0, -0.0011], ["Ti", "6a", 0, 0, 0.1447], ["Mo", "6a", 0, 0, 0.3578], ["P", "18b", 0.0085, 0.3012, 0.2495], ["O", "18b", 0.002, 0.1902, 0.1896], ["O", "18b", 0.0097, 0.1871, 0.9245], ["O", "18b", 0.0232, 0.2153, 0.3097], ["O", "18b", 0.1748, 0.4885, 0.2401]], "relaxed_in": "r²SCAN+U (U = 1.4 eV on Ti and 2.7 eV on Mo)", "starting_structure": "a calculated one from the Alexandria database"}, "values": {"is_altermagnet": true, "largest_spin_moment_within_a_sphere_μB": 1.66, "wave_type": "g", "mean_splitting_in_the_top_1_eV_of_filled_states_eV": 0.002, "mean_splitting_in_the_bottom_1_eV_of_empty_states_eV": 0.002, "largest_splitting_in_those_filled_states_eV": 0.009, "is_clearly_below_other_sorts_of_order": false, "best_other_order_less_best_altermagnet_meV_per_magnetic_atom": 0.2}, "ground_state": {"method": "r²SCAN+U", "program": "dft", "energy_above_hull_meV_per_atom": 40, "magnetic_order": "antiferromagnetic", "kind_of_order_is_decided_in_this_method": false}, "notes_on_the_results": {"notes": ["It is an altermagnet, of g-wave type. No translation or inversion takes one spin's atoms to the other's, but a glide reflection does. So the two spins' bands are split, with a sign that changes across four surfaces through Γ. Of the orders that were searched, the best that isn't an altermagnet lies within 0.5 meV per Mo of it, which is too close to rank. An order that alternates from cell to cell is no altermagnet. For each of the 3 distinct ways to double the cell, the one that is most like this order was also run, with no atom moved from this order's own relaxed structure. The lowest of those, which alternates across the (101) planes, lies within 0.5 meV per Mo of it, which is too close to rank. The energy that is given for the best other order counts the lowest of the doubled cells too.", "The splittings leave out spin–orbit coupling, and are between each band and the same band of the other spin at its k-point. A mean splitting is over a mesh of 251 k-points that is skewed to keep off the planes where symmetry allows no splitting. The largest splitting found in the top 1 eV of the filled states is 0.009 eV, between −0.01 and 0.00 eV from the valence top, at a point near k = (0.2, 0.2, 1.2). Bands are paired in order of energy, which understates a splitting where they cross. Here k is in the reciprocal axes of the conventional cell.", "The remaining notes are on the crystal's structure and ground state.", "The magnetic order is undecided, since the lowest states are too close to rank with confidence.", "The gap depends on the order: in r²SCAN+U and on the same k-points, another state, with a net moment of 3.0 μB per formula unit, has a gap that is 0.17 eV narrower."]}, "run_times": {"this_property": ["r²SCAN+U single point with band energies (36 atoms, 108 k-points, bands at 125 k-points, spin-polarised): 2.4 min on 16 vCPUs (AMD EPYC).", "r²SCAN+U single point, 4 runs (spin-polarised): from 28 s (36 atoms, 4×4×4 k-mesh) to 84 s (72 atoms, 32 k-points) on 16 vCPUs (AMD EPYC), summing to 3.6 min.", "Together these used 97 vCPU-minutes."]}}